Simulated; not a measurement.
{"defect": "N in place of O", "place": "2.7 Å into the amorphous Al₂O₃ from interface 1, the Ga face, (0001), of GaN under Al₂O₃", "stack": "Al₂O₃ on GaN(0001)", "series": ["N on the O site of amorphous Al₂O₃ in a stack of Al₂O₃ on GaN(0001), by its depth at interface 1, the Ga face, (0001), of GaN under Al₂O₃"], "model": "The clean cell has 285 atoms and is 11.5 × 11.5 Å in the plane. It repeats 13 Å of GaN and 11 Å of amorphous Al₂O₃, with no vacuum. The cell is a periodic stack of 13 Å of GaN(0001), at its own r²SCAN lattice in the plane, and 11 Å of amorphous Al₂O₃, of about 3.2 g/cm³. The channel's two faces have 14 Ga–O, 12 N–Al, 3 N–H and 1 Ga–H bonds. The film has just enough oxygen to close every shell. The learned potentials NEP89 and PET-MAD melted the film and cooled it over about 110 ps, with restraints that kept the faces' chosen bonds, the layers and a small dipole, and hindered its crystallising. It was chosen from several such quenches for a clean gap and a weak field in the channel, in r²SCAN. r²SCAN made and undid 24 defects in it, to let it settle, and relaxed its atoms and its period. A real interface has many local structures, and this is only one model. The disorder of so small a cell leaves a built-in field of about 0.9 V/nm in the film, in HSE06, which shifts its levels with depth. The Al₂O₃ has partly ordered, following the crystal, with its O in five planes, so it is no true glass, though its band edges are taken as the glass's.", "method": "Plane-wave PAW DFT in our DFT code, with waves that fade out about a cutoff of 510 eV and end at 561, the one k-point (¼, ¼, ¼) and 0.01 eV of Gaussian smearing. The meta-GGA r²SCAN and the screened hybrid HSE06 each relaxed all the atoms, at a fixed lattice. The learned potential PET-MAD, which knows no charge, relaxed 52 starts near this site and proposed 15 forms. Rough neutral single points, and then the relaxed states' orbitals, suggested which charges could be stable with the Fermi level between about -0.7 and 4.7 eV on HSE06's scale below. No charge past ±4 was tried, nor past ±2 in a cell that differs from the clean one only by an O atom or an added H. This case is an exception, as its search went on to +5. r²SCAN relaxed the likeliest forms, and some that were built by rule, with the charge +5, +3, +2, +1, 0 or −1. In each charge that it held, it also relaxed any new form among the lowest two that another learned potential found from those forms and 32 or more distortions. That search had two rounds, whose starts and forms are counted together, repeats included. The second had more and other distortions, and handed up to twice as many forms to r²SCAN. There were also starts with the guest bonded to nearby O atoms, as nitrite, sulfite or selenite, and with any H of its own as a proton beside it. In the end, in the model of the images, one Gaussian and its dipole were replaced, unless that gave a lower energy, by three Gaussian charges of either sign, at the defect's centre and 4 Å above and below it, which add up to its own and are fitted to the far atoms' potential. The forms were then ranked again. HSE06 relaxed the lowest of them and further starts, with the charge +5, +4, +3, +2, +1, 0 or −1. Each charge's lowest state was then solved again, in every functional, with a free spin and a search for lower electronic states. A charge counts only if it stays at the defect. Its periodic images are removed by this study's own solution of Komsa and Pasquarello's model, with a Gaussian charge and a fitted dipole between layers of calculated permittivity, lined up at the far atoms. As a check, HSE06 relaxed each state again in a cell of twice the area, without that search. A layer's band edges are calculated apart, in the same functional on a k-mesh, and lined up by the potential at its inner atoms. They are the bulk material's, and lack a thin layer's confinement, though a monolayer's are those of the lone sheet. A crystal's have r²SCAN's shift from spin–orbit coupling, which nothing else has, and a glass's lie in the tails of its bands. No energy has vibrations or temperature.", "known_errors": "Against 10 measured levels of dangling bonds at Si and SiC under SiO₂, HSE06 was 0.58 eV off on average (28% of the gap). That failed our check, as it did no better between like cases than predicting no change. On Si its +1/0 levels were on average 0.31 eV too low (28%), and its 0/−1 levels 0.13 eV too high (12%). On SiC those of a C adatom over a second-layer C, which may not be the measured centre, were 2.01 eV too high (62%). On the hollow site, which was tried afterwards, its +1/0 level was 0.43 eV too low (13%), and its 0/−1 level 0.92 eV too high (28%). Against 46 measured levels of main-group defects in bulk crystals, placed in the middle of such stacks' channels, HSE06 gave a value for 43, and was 0.13 eV off on average (7% of the gap). That missed our marks, but beat predicting no change between like cases. Against 24 measured levels of transition metals placed likewise, HSE06 was 0.18 eV off on average (13% of the gap). That passed our check. Against 9 measured levels in insulators, which are less surely assigned, HSE06 gave a value for 7, and was 0.54 eV off on average (8% of the insulator's calculated gap), mostly too low. That missed our marks, but beat predicting no change between like cases. Against 36 measured valence offsets at insulators, HSE06 was 0.73 eV off on average (36% of their size), mostly too low. That missed our marks, but beat predicting no change between like cases. HSE06's isotropic hyperfine couplings were a median of 22% from 9 measured ones. That missed our marks, but beat predicting no change between like cases. This stack's HSE06 barrier for holes from GaN into amorphous Al₂O₃, at its (0001) face, is 0.65 eV (60%) under the median of 5 laboratories' measurements, which span 1.4 eV. This stack's HSE06 barrier for holes from GaN into amorphous Al₂O₃, at its (000-1) face, is 0.56 eV (28%) under one laboratory's measurement. This stack's HSE06 barrier for electrons from GaN into amorphous Al₂O₃, at its (0001) face, is 0.40 eV (18%) under one laboratory's measurement. A 4×4 k-mesh moved r²SCAN's formation energies of seven defects by up to 0.03 eV (about 1%) in a stack on Si that is 12 Å wide, and a Si vacancy's by 0.18 eV (about 5%) in one of 11 Å. The search for forms had one round unless the method says two, and it can miss a lower one, above all in a glass. After one round, a harder search put some charge over 0.1 eV lower in r²SCAN in 18 of 70 random defects, by 0.55 eV on average (19% of those formation energies) and up to 1.3. After two, a third round did so in 8 of 50 others, by 0.47 eV on average (23% of those formation energies) and up to 1.0. A state with fewer than two unpaired electrons had our DFT code's light search for lower electronic states, and its standard one lowered none of 180 such states. In 139 defects, VASP's r²SCAN levels on the same structures differed by 0.02 eV on average (0.8% of the first layer's HSE06 gap).", "notes": ["In HSE06 these atoms have left their sites in the clean stack, by up to 2.4 Å: in charge +5, +4, +3 and +2, N286 and O217; in charge +1, N286, O217 and O246. The energies and levels of such a charge include that rearrangement.", "In charge +2 the atoms ended in different forms in HSE06 and r²SCAN, so part of their difference is one of structure.", "A cell of twice the area moves HSE06's energy of charge +5 by -0.23 eV, so the values aren't converged to better than that.", "In HSE06's charge +1 the atoms that have moved or rebonded reach nearly or right across the cell, so that form may need its own periodic images. ", "The defect may have further levels in its own layer's wider gap, since a charge whose orbital lies in the bands of GaN can't be kept on it here.", "A level within about 1 eV of an edge of amorphous Al₂O₃ may be that of a carrier which the glass traps by itself, beside the defect.", "At a level outside the gap of GaN, one of the two charges would in time give its carrier to those bands. It stays at the defect here, since this thin cell's gap is wider or its own atoms hold it."], "conventions": "Edges, levels and orbitals count from each functional's own valence edge of GaN, where that layer comes nearest to the defect. A formation energy has the Fermi level there, and exchanges atoms with N₂ molecules and O₂ molecules. Atoms keep their numbers in the clean stack. The near atoms' places count from the defect's centre, with z across the layers. Each is at its periodic image nearest that, so a bond may cross the cell's edge. An IAO charge is an atom's charge in our DFT code's intrinsic atomic orbitals. A distortion includes any shift of whole layers against each other, which so small a cell can exaggerate.", "the_site_in_the_clean_stack_in_HSE06": {"atoms": [{"atom": "O206", "bonds_angstrom": ["Al 1.773", "Al 1.801", "Al 1.813"], "bond_angles_degrees": [115.3, 118.2, 125.4], "iao_charge": -0.89}]}, "band_edges_eV": {"HSE06": {"GaN": {"valence": 0.0, "conduction": 3.21}, "amorphous Al₂O₃": {"valence": -0.71, "conduction": 4.73}}, "HISS": {"GaN": {"valence": 0.0, "conduction": 4.06}, "amorphous Al₂O₃": {"valence": -0.94, "conduction": 5.56}}, "TASK": {"GaN": {"valence": 0.0, "conduction": 3.11}, "amorphous Al₂O₃": {"valence": -0.56, "conduction": 5.56}}, "r²SCAN": {"GaN": {"valence": 0.0, "conduction": 2.36}, "amorphous Al₂O₃": {"valence": -0.43, "conduction": 3.94}}, "G₀W₀ from HSE06, in the bulk crystal, on HSE06's scale, with no like correction to the defect's levels": {"known_error": "G₀W₀'s edges aren't shown to be better than the hybrids'. It has no vertex terms or vibrations, its gap of Si is 1.41 eV, or 26% over the 1.12 measured at room temperature, and a start from r²SCAN made seven crystals' gaps 6 to 15% narrower.", "GaN": {"valence": -0.8, "conduction": 3.11}}}, "lowest held charges as the Fermi level rises through the gap of GaN": {"HSE06": ["+1", "0", "−1"], "HISS": ["+3", "+1", "0", "−1"], "TASK": ["0", "−1"], "r²SCAN": ["0", "−1"]}, "charge_transition_levels": [{"charges": "+5/+4", "eV": {"HSE06": -0.6, "HISS": -0.39, "TASK": -1.14}, "against GaN": {"under the valence edge": ["HSE06", "HISS", "TASK"]}, "in_HSE06": {"both_charges_can_be_the_lowest": true, "mass_weighted_distortion_angstrom_root_u": 3.6, "note": "The two charges differ in their bonds, so the distortion and any relaxation energy include that rebonding, which may have a barrier.", "from the edges of GaN, eV": {"over_valence": -0.6, "under_conduction": 3.81}, "from the edges of amorphous Al₂O₃, eV": {"over_valence": 0.11, "under_conduction": 5.33}, "at the fixed atoms of charge +5": {"vertical_level_eV": 1.15, "relaxation_energy_eV": 1.75}, "eV in a cell of twice the area": -0.34}}, {"charges": "+4/+3", "eV": {"HSE06": -0.43, "HISS": -0.21, "TASK": -1.53}, "against GaN": {"under the valence edge": ["HSE06", "HISS", "TASK"]}, "in_HSE06": {"both_charges_can_be_the_lowest": true, "mass_weighted_distortion_angstrom_root_u": 9.5, "note": "The two charges differ in their bonds, so the distortion and any relaxation energy include that rebonding, which may have a barrier.", "from the edges of GaN, eV": {"over_valence": -0.43, "under_conduction": 3.64}, "from the edges of amorphous Al₂O₃, eV": {"over_valence": 0.28, "under_conduction": 5.16}, "at the fixed atoms of charge +4": {"vertical_level_eV": 2.6, "relaxation_energy_eV": 3.03}, "eV in a cell of twice the area": -0.6}}, {"charges": "+3/+2", "eV": {"HSE06": -0.06, "HISS": 0.44, "TASK": -0.6}, "against GaN": {"under the valence edge": ["HSE06", "TASK"], "in the gap": ["HISS"]}, "in_HSE06": {"both_charges_can_be_the_lowest": true, "mass_weighted_distortion_angstrom_root_u": 9.2, "note": "The two charges differ in their bonds, so the distortion and any relaxation energy include that rebonding, which may have a barrier.", "from the edges of GaN, eV": {"over_valence": -0.06, "under_conduction": 3.27}, "from the edges of amorphous Al₂O₃, eV": {"over_valence": 0.64, "under_conduction": 4.79}, "at the fixed atoms of charge +3": {"vertical_level_eV": 1.97, "relaxation_energy_eV": 2.03}, "eV in a cell of twice the area": 0.03}}, {"charges": "+2/+1", "eV": {"HSE06": -0.04, "HISS": 0.36, "TASK": -0.69, "r²SCAN": -0.78}, "against GaN": {"under the valence edge": ["HSE06", "TASK", "r²SCAN"], "in the gap": ["HISS"]}, "in_HSE06": {"both_charges_can_be_the_lowest": true, "mass_weighted_distortion_angstrom_root_u": 10.0, "note": "The two charges differ in their bonds, so the distortion and any relaxation energy include that rebonding, which may have a barrier.", "from the edges of GaN, eV": {"over_valence": -0.04, "under_conduction": 3.25}, "from the edges of amorphous Al₂O₃, eV": {"over_valence": 0.67, "under_conduction": 4.77}, "at the fixed atoms of charge +2": {"vertical_level_eV": 2.15, "relaxation_energy_eV": 2.19}}}, {"charges": "+1/0", "eV": {"HSE06": 0.27, "HISS": 0.49, "TASK": -0.48, "r²SCAN": -0.5}, "against GaN": {"in the gap": ["HSE06", "HISS"], "under the valence edge": ["TASK", "r²SCAN"]}, "in_HSE06": {"both_charges_can_be_the_lowest": true, "mass_weighted_distortion_angstrom_root_u": 20.0, "note": "The two charges differ in their bonds, so the distortion and any relaxation energy include that rebonding, which may have a barrier.", "from the edges of GaN, eV": {"over_valence": 0.27, "under_conduction": 2.94}, "from the edges of amorphous Al₂O₃, eV": {"over_valence": 0.98, "under_conduction": 4.45}}}, {"charges": "0/−1", "eV": {"HSE06": 1.52, "HISS": 2.03, "TASK": 0.96, "r²SCAN": 1.01}, "against GaN": {"in the gap": ["HSE06", "HISS", "TASK", "r²SCAN"]}, "in_HSE06": {"both_charges_can_be_the_lowest": true, "mass_weighted_distortion_angstrom_root_u": 1.9, "from the edges of GaN, eV": {"over_valence": 1.52, "under_conduction": 1.69}, "from the edges of amorphous Al₂O₃, eV": {"over_valence": 2.23, "under_conduction": 3.21}, "at the fixed atoms of charge 0": {"vertical_level_eV": 2.75, "relaxation_energy_eV": 1.23}, "at the fixed atoms of charge −1": {"vertical_level_eV": 0.34, "relaxation_energy_eV": 1.18}, "eV in a cell of twice the area": 1.52}}], "U = E(q+1) + E(q−1) − 2E(q), in eV, by q": {"+4": {"HSE06": 0.17, "HISS": 0.18, "TASK": -0.39}, "+3": {"HSE06": 0.36, "HISS": 0.65, "TASK": 0.93}, "+2": {"HSE06": 0.02, "HISS": -0.07, "TASK": -0.09}, "+1": {"HSE06": 0.32, "HISS": 0.12, "TASK": 0.2, "r²SCAN": 0.28}, "0": {"HSE06": 1.25, "HISS": 1.54, "TASK": 1.44, "r²SCAN": 1.51}}, "charge_states": [{"charge": "+5", "formation_energy_eV": {"HSE06": 5.79, "HISS": 4.31}, "in_HSE06": {"net_spin_moment_mu_B": 0, "atoms": [{"atom": "N286", "bonds_angstrom": {"O177": 1.228, "O157": 1.243, "Al174": 2.055}, "bond_angles_degrees": [113.7, 121.4, 124.3], "iao_charge": 0.39}, {"atom": "Ga113", "bonds_angstrom": {"N96": 1.864, "N101": 1.873, "N97": 1.879}, "bond_angles_degrees": [118.7, 119.0, 120.5], "iao_charge": 0.89, "iao_charge_in_the_clean_stack": 0.86}, {"atom": "N128", "bonds_angstrom": {"Ga142": 1.872, "Ga146": 1.928, "Al214": 1.932, "Ga141": 1.98}, "bond_angles_degrees": [88.7, 88.8, 112.5, 117.1, 118.2, 120.5], "iao_charge": -0.92, "iao_charge_in_the_clean_stack": -0.87}, {"atom": "Ga142", "bonds_angstrom": {"N129": 1.856, "N124": 1.861, "N128": 1.872}, "bond_angles_degrees": [118.8, 119.1, 122.1], "iao_charge": 0.94, "iao_charge_in_the_clean_stack": 0.93}, {"atom": "O157", "bonds_angstrom": {"N286": 1.243, "Al214": 1.971}, "bond_angles_degrees": [93.4], "iao_charge": -0.3, "iao_charge_in_the_clean_stack": -0.85}, {"atom": "Ga146", "bonds_angstrom": {"N132": 1.863, "N131": 1.886, "N128": 1.928}, "bond_angles_degrees": [115.2, 119.9, 123.0], "iao_charge": 0.93, "iao_charge_in_the_clean_stack": 0.95}, {"atom": "O161", "bonds_angstrom": {"Al214": 1.78, "Al200": 1.884, "Al211": 2.077}, "bond_angles_degrees": [93.4, 113.7, 137.2], "iao_charge": -0.85, "iao_charge_in_the_clean_stack": -0.83}, {"atom": "Al200", "bonds_angstrom": {"O278": 1.687, "O162": 1.724, "O232": 1.806, "O161": 1.884}, "bond_angles_degrees": [82.2, 104.1, 105.7, 110.0, 122.3, 133.4], "iao_charge": 1.35, "iao_charge_in_the_clean_stack": 1.29}], "new_bonds_angstrom": {"N128–Al214": 1.93, "O155–Al228": 1.82, "O157–N286": 1.24, "O161–Al214": 1.78, "Al174–N286": 2.06, "O177–N286": 1.23, "O181–Al209": 2.02, "O212–Al228": 2.06, "O217–Al276": 1.83}, "broken_bonds_angstrom": {"Ga113–N128": 2.98, "Ga142–O157": 3.25, "Ga146–O161": 2.35, "O157–Al200": 3.28, "O177–Al200": 3.15, "O177–Al255": 2.75, "Al203–O233": 2.45, "Al228–O278": 2.92, "O237–Al240": 2.49}, "largest_move_of_a_host_atom_angstrom": {"within 5 Å": 1.41, "beyond": 0.73}, "localised_orbitals": [{"eV": 0.29, "spin": "both", "filling": 0.0, "share_on_the_near_atoms": 0.97, "largest_shares": {"N286": 0.46, "O177": 0.22, "O157": 0.21}}], "included_correction_for_periodic_images_eV": 3.13, "near_atoms_angstrom": {"N286": [1.35, 0.32, 0.19], "O157": [0.94, 0.54, -0.96], "O217": [-1.25, 0.01, 0.94], "Al174": [0.16, 0.3, 1.86], "Al276": [-1.81, 0.2, -0.79], "O153": [-1.14, -1.04, -1.86], "O177": [2.52, -0.05, 0.23], "O207": [0.12, 2.0, 2.15], "O169": [0.82, -1.09, 2.62], "Al209": [-2.31, -1.42, 1.45], "O234": [-2.93, -1.14, -0.3], "O181": [-1.21, -2.86, 0.56], "Al214": [2.64, 0.03, -1.8], "O238": [1.69, -2.73, 0.21], "O154": [-2.25, 1.71, -1.61], "Al196": [-1.96, -2.55, -1.13], "O278": [1.96, 2.8, 0.32], "O156": [2.63, -1.68, -1.93], "N128": [2.31, 0.18, -3.7], "Al200": [3.26, 2.85, -0.76], "N124": [-0.79, 0.83, -4.25], "O161": [3.86, 1.32, -1.68], "Ga142": [0.97, 1.42, -4.09], "Ga141": [1.93, -1.76, -3.74], "O232": [4.7, 2.5, 0.27], "O162": [2.88, 4.1, -1.89], "N129": [1.43, 3.21, -4.29], "Ga146": [4.15, 0.71, -3.93], "Al211": [-5.67, 1.52, -0.98], "N132": [4.55, 2.5, -4.27], "N131": [5.36, -0.69, -4.24], "N97": [0.99, 1.37, -6.76], "Ga113": [2.33, 0.06, -6.67], "N96": [1.87, -1.73, -6.88], "N101": [4.12, 0.61, -6.79]}}, "change of HSE06's formation energy in a cell of twice the area, eV": -0.23}, {"charge": "+4", "formation_energy_eV": {"HSE06": 5.18, "HISS": 3.92}, "in_HSE06": {"net_spin_moment_mu_B": 1, "atoms": [{"atom": "N286", "bonds_angstrom": {"O157": 1.321, "O177": 1.329, "Al174": 1.899}, "bond_angles_degrees": [108.9, 122.9, 127.9], "iao_charge": 0.13}, {"atom": "Ga113", "bonds_angstrom": {"N96": 1.869, "N101": 1.873, "N97": 1.881}, "bond_angles_degrees": [118.1, 118.3, 119.5], "iao_charge": 0.89, "iao_charge_in_the_clean_stack": 0.86}, {"atom": "N128", "bonds_angstrom": {"Ga142": 1.859, "Ga146": 1.928, "Ga141": 1.958, "Al214": 2.025}, "bond_angles_degrees": [86.2, 88.3, 110.1, 118.0, 118.6, 121.2], "iao_charge": -0.91, "iao_charge_in_the_clean_stack": -0.87}, {"atom": "Ga142", "bonds_angstrom": {"N128": 1.859, "N129": 1.861, "N124": 1.863}, "bond_angles_degrees": [119.3, 119.5, 120.9], "iao_charge": 0.94, "iao_charge_in_the_clean_stack": 0.93}, {"atom": "O157", "bonds_angstrom": {"N286": 1.321, "Al214": 1.844}, "bond_angles_degrees": [93.0], "iao_charge": -0.45, "iao_charge_in_the_clean_stack": -0.85}, {"atom": "Al200", "bonds_angstrom": {"O278": 1.694, "O162": 1.725, "O232": 1.794, "O161": 1.936}, "bond_angles_degrees": [80.8, 100.0, 105.5, 108.9, 131.1, 134.9], "iao_charge": 1.35, "iao_charge_in_the_clean_stack": 1.29}, {"atom": "O177", "bonds_angstrom": {"N286": 1.329, "Al214": 1.963, "Al255": 2.22}, "bond_angles_degrees": [87.6, 126.0, 132.1], "iao_charge": -0.45, "iao_charge_in_the_clean_stack": -0.92}, {"atom": "Al203", "bonds_angstrom": {"O250": 1.792, "O268": 1.811, "O260": 1.821, "O237": 1.837}, "bond_angles_degrees": [84.4, 92.4, 108.1, 110.5, 124.8, 141.5], "iao_charge": 1.37, "iao_charge_in_the_clean_stack": 1.33}], "new_bonds_angstrom": {"N128–Al214": 2.02, "O155–Al228": 1.85, "O157–N286": 1.32, "O161–Al214": 1.82, "Al174–N286": 1.9, "O177–N286": 1.33, "O181–Al209": 2.05, "O212–Al228": 2.07, "O217–Al276": 1.81}, "broken_bonds_angstrom": {"Ga113–N128": 2.93, "Ga142–O157": 3.15, "O157–Al200": 3.11, "O177–Al200": 2.87, "Al203–O233": 2.53, "Al228–O278": 2.64, "O237–Al240": 2.53}, "largest_move_of_a_host_atom_angstrom": {"within 5 Å": 1.34, "beyond": 0.67}, "hirshfeld_spins": {"N286": 0.54, "O157": 0.19, "O177": 0.15}, "hyperfine_couplings_MHz": [{"atom": "N286", "isotope": "N-14", "isotropic": 39.3, "principal_values": [-0.2, 1.1, 116.9]}, {"atom": "O157", "isotope": "O-17", "isotropic": -21.5, "principal_values": [-91.0, 11.6, 14.8]}, {"atom": "O177", "isotope": "O-17", "isotropic": -17.4, "principal_values": [-69.8, 7.3, 10.4]}, {"atom": "Al174", "isotope": "Al-27", "isotropic": -23.0, "principal_values": [-24.1, -23.5, -21.5]}], "localised_orbitals": [{"eV": -1.51, "spin": "up", "filling": 1.0, "share_on_the_near_atoms": 0.5, "largest_shares": {"N286": 0.23, "O157": 0.12, "O177": 0.1, "H159": 0.03}}, {"eV": 1.97, "spin": "down", "filling": 0.0, "share_on_the_near_atoms": 0.95, "largest_shares": {"N286": 0.51, "O157": 0.17, "O177": 0.13}}], "included_correction_for_periodic_images_eV": 2.0, "near_atoms_angstrom": {"O217": [-1.19, 0.01, 0.92], "N286": [1.47, 0.4, 0.27], "O157": [1.05, 0.59, -0.97], "Al174": [0.28, 0.31, 1.75], "Al276": [-1.71, 0.19, -0.8], "O153": [-1.1, -1.08, -1.87], "O177": [2.78, 0.19, 0.26], "O207": [0.11, 2.0, 2.15], "O169": [0.82, -1.08, 2.64], "Al209": [-2.27, -1.39, 1.46], "O234": [-2.88, -1.14, -0.31], "Al214": [2.65, 0.02, -1.69], "O181": [-1.19, -2.89, 0.57], "O154": [-2.22, 1.68, -1.61], "O238": [1.72, -2.74, 0.21], "Al196": [-1.94, -2.56, -1.13], "O278": [1.95, 3.03, 0.28], "O156": [2.68, -1.69, -1.92], "N128": [2.31, 0.17, -3.68], "Al200": [3.22, 2.81, -0.81], "Ga142": [0.97, 1.41, -4.01], "N124": [-0.78, 0.83, -4.25], "O161": [3.94, 1.3, -1.8], "Ga141": [1.94, -1.76, -3.7], "Al255": [4.27, 1.17, 1.58], "O232": [4.66, 2.46, 0.2], "O162": [2.9, 4.09, -1.92], "N129": [1.43, 3.19, -4.28], "Ga146": [4.15, 0.73, -3.81], "O260": [-3.2, -1.36, 4.81], "O237": [-4.23, 0.76, 4.1], "Al203": [-4.84, -0.98, 4.11], "O268": [-5.29, -2.33, 2.99], "N97": [0.99, 1.37, -6.79], "Ga113": [2.34, 0.07, -6.61], "O250": [5.09, -1.1, 5.0], "N96": [1.88, -1.72, -6.88], "N101": [4.12, 0.61, -6.81]}}, "change of HSE06's formation energy in a cell of twice the area, eV": 0.03}, {"charge": "+3", "formation_energy_eV": {"HSE06": 4.76, "HISS": 3.72}, "in_HSE06": {"net_spin_moment_mu_B": 2, "atoms": [{"atom": "N286", "bonds_angstrom": {"O177": 1.244, "Al174": 1.908}, "bond_angles_degrees": [145.7], "iao_charge": 0.0}, {"atom": "O177", "bonds_angstrom": {"N286": 1.244, "Al214": 1.907}, "bond_angles_degrees": [104.6], "iao_charge": -0.29, "iao_charge_in_the_clean_stack": -0.92}, {"atom": "O161", "bonds_angstrom": {"Al214": 1.732, "Al211": 1.824, "Ga146": 1.947}, "bond_angles_degrees": [96.0, 119.5, 142.7], "iao_charge": -0.85, "iao_charge_in_the_clean_stack": -0.83}, {"atom": "Al200", "bonds_angstrom": {"O278": 1.686, "O162": 1.734, "O157": 1.86, "O232": 1.963}, "bond_angles_degrees": [101.4, 104.3, 104.4, 106.5, 111.5, 126.2], "iao_charge": 1.35, "iao_charge_in_the_clean_stack": 1.29}, {"atom": "Al255", "bonds_angstrom": {"O246": 1.758, "O185": 1.793, "O175": 1.803, "O232": 1.887}, "bond_angles_degrees": [87.0, 99.9, 102.9, 104.5, 110.0, 139.2], "iao_charge": 1.34, "iao_charge_in_the_clean_stack": 1.32}, {"atom": "Al203", "bonds_angstrom": {"O250": 1.804, "O268": 1.816, "O260": 1.819, "O237": 1.847}, "bond_angles_degrees": [85.1, 91.4, 108.0, 108.8, 123.1, 144.9], "iao_charge": 1.36, "iao_charge_in_the_clean_stack": 1.33}, {"atom": "O233", "bonds_angstrom": {"Al262": 1.788, "Al209": 1.815, "Al189": 1.94}, "bond_angles_degrees": [93.3, 95.8, 141.2], "iao_charge": -0.89, "iao_charge_in_the_clean_stack": -0.88}, {"atom": "Al228", "bonds_angstrom": {"O171": 1.751, "O158": 1.819, "O155": 1.856, "O162": 1.917, "O212": 2.08}, "iao_charge": 1.32, "iao_charge_in_the_clean_stack": 1.34}], "new_bonds_angstrom": {"O155–Al228": 1.86, "O161–Al214": 1.73, "Al174–N286": 1.91, "O177–N286": 1.24, "O181–Al209": 2.08, "O212–Al228": 2.08, "O217–Al276": 1.83}, "broken_bonds_angstrom": {"O161–Al200": 2.63, "O177–Al200": 2.8, "O177–Al255": 2.31, "Al203–O233": 2.43, "Al228–O278": 2.6, "O237–Al240": 2.49}, "largest_move_of_a_host_atom_angstrom": {"within 5 Å": 1.41, "beyond": 0.72}, "hirshfeld_spins": {"N286": 1.25, "O177": 0.46}, "hyperfine_couplings_MHz": [{"atom": "N286", "isotope": "N-14", "isotropic": 34.1, "principal_values": [-6.6, 53.9, 55.1]}, {"atom": "O177", "isotope": "O-17", "isotropic": -20.1, "principal_values": [-46.9, -34.1, 20.6]}, {"atom": "Al214", "isotope": "Al-27", "isotropic": 13.0, "principal_values": [10.4, 10.8, 17.7]}, {"atom": "O169", "isotope": "O-17", "isotropic": -6.1, "principal_values": [-12.5, -3.3, -2.4]}], "localised_orbitals": [{"eV": 1.2, "spin": "down", "filling": 0.0, "share_on_the_near_atoms": 0.96, "largest_shares": {"N286": 0.62, "O177": 0.18}}, {"eV": 1.92, "spin": "down", "filling": 0.0, "share_on_the_near_atoms": 0.96, "largest_shares": {"N286": 0.61, "O177": 0.22}}], "included_correction_for_periodic_images_eV": 1.1, "near_atoms_angstrom": {"N286": [1.47, 0.22, 0.52], "O217": [-1.24, 0.01, 0.97], "Al174": [0.16, 0.28, 1.9], "Al276": [-1.81, 0.2, -0.76], "O153": [-1.09, -1.03, -1.81], "O177": [2.69, 0.15, 0.25], "O157": [1.74, 1.45, -1.83], "O207": [0.04, 1.98, 2.22], "O169": [0.75, -1.13, 2.71], "Al209": [-2.32, -1.4, 1.49], "O234": [-2.89, -1.18, -0.24], "O238": [1.68, -2.71, 0.22], "O181": [-1.2, -2.91, 0.6], "Al214": [2.76, 0.05, -1.65], "O154": [-2.24, 1.7, -1.58], "Al196": [-1.95, -2.56, -1.11], "O156": [2.54, -1.62, -1.95], "O278": [1.71, 3.17, 0.39], "Al200": [2.73, 2.71, -0.88], "O175": [2.84, 1.7, 2.56], "O233": [-3.77, -0.41, 1.95], "Al189": [-4.55, -0.54, 0.18], "Al255": [4.26, 1.22, 1.55], "O161": [4.27, 0.85, -1.94], "Al262": [-4.26, 1.29, 2.23], "O232": [4.41, 2.38, 0.07], "O158": [0.09, 4.73, -1.74], "O246": [5.12, -0.23, 1.07], "O162": [2.83, 4.11, -1.89], "O212": [0.68, -5.39, 0.32], "O155": [2.48, -4.51, -1.85], "Al228": [1.64, 5.35, -1.02], "Ga146": [4.24, 0.65, -3.87], "O260": [-3.23, -1.33, 4.76], "Al211": [-5.68, 1.4, -1.11], "O237": [-4.29, 0.8, 4.08], "O171": [2.69, 5.7, 0.33], "Al203": [-4.86, -0.95, 4.05], "O185": [5.61, 2.14, 2.29], "O268": [-5.34, -2.34, 2.98], "O250": [5.08, -1.09, 4.98]}}, "change of HSE06's formation energy in a cell of twice the area, eV": -0.15}, {"charge": "+2", "formation_energy_eV": {"HSE06": 4.69, "HISS": 4.16, "r²SCAN": 6.19}, "in_HSE06": {"net_spin_moment_mu_B": 1, "atoms": [{"atom": "N286", "bonds_angstrom": {"O177": 1.361, "Al174": 1.935, "Al255": 2.32}, "bond_angles_degrees": [96.9, 104.7, 128.2], "iao_charge": -0.36}, {"atom": "O161", "bonds_angstrom": {"Al214": 1.793, "Al211": 1.884, "Ga146": 2.017}, "bond_angles_degrees": [98.5, 112.3, 143.1], "iao_charge": -0.82, "iao_charge_in_the_clean_stack": -0.83}, {"atom": "Al200", "bonds_angstrom": {"O278": 1.756, "O162": 1.771, "O157": 1.925, "O232": 1.993}, "bond_angles_degrees": [89.5, 101.1, 101.6, 106.1, 108.4, 139.2], "iao_charge": 1.29, "iao_charge_in_the_clean_stack": 1.29}, {"atom": "O177", "bonds_angstrom": {"N286": 1.361, "Al214": 1.808, "Al283": 2.227}, "bond_angles_degrees": [94.4, 118.9, 145.2], "iao_charge": -0.42, "iao_charge_in_the_clean_stack": -0.92}, {"atom": "Al255", "bonds_angstrom": {"O246": 1.757, "O185": 1.811, "O175": 1.817, "O232": 1.864, "N286": 2.32}, "iao_charge": 1.31, "iao_charge_in_the_clean_stack": 1.32}, {"atom": "Al203", "bonds_angstrom": {"O250": 1.78, "O268": 1.795, "O237": 1.812, "O260": 1.822}, "bond_angles_degrees": [85.1, 94.8, 107.1, 112.1, 126.7, 135.3], "iao_charge": 1.37, "iao_charge_in_the_clean_stack": 1.33}, {"atom": "O233", "bonds_angstrom": {"Al262": 1.784, "Al209": 1.808, "Al189": 1.909}, "bond_angles_degrees": [95.8, 96.3, 151.5], "iao_charge": -0.91, "iao_charge_in_the_clean_stack": -0.88}, {"atom": "O237", "bonds_angstrom": {"Al203": 1.812, "Al262": 1.894, "Al195": 1.894}, "bond_angles_degrees": [94.8, 110.0, 120.4], "iao_charge": -0.89, "iao_charge_in_the_clean_stack": -0.88}], "new_bonds_angstrom": {"O155–Al228": 1.99, "O161–Al214": 1.79, "Al174–N286": 1.93, "O177–Al283": 2.23, "O177–N286": 1.36, "O181–Al209": 2.07, "O217–Al276": 1.79, "Al255–N286": 2.32}, "broken_bonds_angstrom": {"O161–Al200": 2.3, "O177–Al200": 3.24, "O177–Al255": 2.97, "Al203–O233": 2.78, "O237–Al240": 2.63}, "largest_move_of_a_host_atom_angstrom": {"within 5 Å": 1.59, "beyond": 0.76}, "hirshfeld_spins": {"N286": 0.57, "O177": 0.22}, "hyperfine_couplings_MHz": [{"atom": "O177", "isotope": "O-17", "isotropic": -24.3, "principal_values": [-106.9, 15.7, 18.3]}, {"atom": "N286", "isotope": "N-14", "isotropic": 27.9, "principal_values": [-8.8, -7.0, 99.4]}, {"atom": "O175", "isotope": "O-17", "isotropic": -26.0, "principal_values": [-46.1, -16.0, -15.9]}, {"atom": "Al174", "isotope": "Al-27", "isotropic": -20.5, "principal_values": [-21.8, -21.0, -18.6]}], "localised_orbitals": [{"eV": 1.54, "spin": "down", "filling": 0.0, "share_on_the_near_atoms": 0.95, "largest_shares": {"N286": 0.54, "O177": 0.21}}], "included_correction_for_periodic_images_eV": 0.48, "near_atoms_angstrom": {"O217": [-0.91, 0.02, 0.76], "Al174": [0.52, 0.44, 1.64], "Al276": [-1.61, 0.19, -0.88], "O153": [-0.99, -1.11, -1.9], "N286": [2.21, 0.71, 0.72], "O177": [2.39, -0.58, 0.33], "O157": [1.54, 1.21, -1.75], "Al209": [-2.08, -1.3, 1.43], "O169": [0.8, -1.0, 2.59], "Al214": [2.62, -0.17, -1.41], "O234": [-2.75, -1.13, -0.31], "O207": [0.12, 2.07, 2.16], "O181": [-1.13, -2.92, 0.55], "O154": [-2.22, 1.66, -1.63], "Al196": [-1.89, -2.57, -1.14], "O238": [1.73, -2.95, 0.13], "Al283": [1.97, -2.22, 1.79], "O156": [2.56, -1.77, -2.02], "Al200": [2.69, 2.43, -0.81], "O278": [1.71, 3.37, 0.31], "O233": [-3.51, -0.27, 1.82], "Al189": [-4.38, -0.46, 0.13], "O175": [2.91, 1.99, 2.68], "O161": [4.06, 0.84, -1.75], "Al255": [4.25, 1.34, 1.63], "Al262": [-4.25, 1.31, 2.23], "O232": [4.45, 2.44, 0.13], "O162": [2.85, 3.86, -1.85], "O246": [5.12, -0.11, 1.17], "Ga146": [4.14, 0.57, -3.75], "Al195": [-2.7, 0.44, 5.0], "O260": [-3.23, -1.32, 4.8], "O237": [-4.31, 0.75, 4.04], "Al211": [-5.78, 1.41, -1.03], "O268": [-5.28, -2.25, 2.95], "Al203": [-4.89, -0.96, 4.14], "O185": [-5.82, 2.23, 2.34], "O250": [5.04, -1.09, 5.01]}}, "change of HSE06's formation energy in a cell of twice the area, eV": -0.06}, {"charge": "+1", "formation_energy_eV": {"HSE06": 4.65, "HISS": 4.52, "r²SCAN": 5.41}, "in_HSE06": {"net_spin_moment_mu_B": 0, "atoms": [{"atom": "N286", "bonds_angstrom": {"O177": 1.473, "Al214": 1.818, "Al174": 1.903, "Al200": 2.168}, "bond_angles_degrees": [78.0, 94.9, 112.3, 114.5, 122.0, 128.3], "iao_charge": -0.66}, {"atom": "O161", "bonds_angstrom": {"Al214": 1.83, "Al211": 1.859, "Ga146": 1.942}, "bond_angles_degrees": [102.8, 114.6, 139.6], "iao_charge": -0.82, "iao_charge_in_the_clean_stack": -0.83}, {"atom": "Al200", "bonds_angstrom": {"O278": 1.763, "O162": 1.815, "O232": 1.976, "O157": 1.987, "N286": 2.168}, "iao_charge": 1.28, "iao_charge_in_the_clean_stack": 1.29}, {"atom": "O177", "bonds_angstrom": {"N286": 1.473, "Al255": 1.798}, "bond_angles_degrees": [107.8], "iao_charge": -0.58, "iao_charge_in_the_clean_stack": -0.92}, {"atom": "Al214", "bonds_angstrom": {"O156": 1.727, "O157": 1.785, "N286": 1.818, "O161": 1.83}, "bond_angles_degrees": [86.6, 93.5, 102.0, 110.8, 127.2, 129.3], "iao_charge": 1.3, "iao_charge_in_the_clean_stack": 1.34}, {"atom": "Al182", "bonds_angstrom": {"O268": 1.703, "O227": 1.736, "O277": 1.774, "O258": 1.778}, "bond_angles_degrees": [86.6, 101.2, 102.3, 111.6, 121.1, 126.7], "iao_charge": 1.37, "iao_charge_in_the_clean_stack": 1.34}, {"atom": "O239", "bonds_angstrom": {"Al209": 1.79, "Al252": 1.861, "Al192": 1.878}, "bond_angles_degrees": [107.6, 110.5, 139.6], "iao_charge": -0.88, "iao_charge_in_the_clean_stack": -0.87}, {"atom": "Al189", "bonds_angstrom": {"O261": 1.729, "O234": 1.755, "O267": 1.797, "O164": 1.89, "O233": 1.954}, "iao_charge": 1.3, "iao_charge_in_the_clean_stack": 1.26}], "new_bonds_angstrom": {"O155–Al228": 2.09, "O161–Al214": 1.83, "Al174–N286": 1.9, "O177–N286": 1.47, "O181–Al209": 2.05, "Al200–N286": 2.17, "Al203–O246": 1.96, "Al214–N286": 1.82, "O217–Al276": 1.76, "O246–Al262": 2.09}, "broken_bonds_angstrom": {"O161–Al200": 2.37, "O177–Al200": 3.05, "O177–Al214": 2.43, "Al182–O239": 2.64, "Al189–O246": 2.92, "Al203–O233": 2.77, "O267–Al275": 2.55}, "largest_move_of_a_host_atom_angstrom": {"within 5 Å": 1.73, "beyond": 0.94}, "localised_orbitals": [{"eV": -0.84, "spin": "both", "filling": 1.0, "share_on_the_near_atoms": 0.8, "largest_shares": {"N286": 0.33, "O177": 0.29, "O191": 0.06}}], "included_correction_for_periodic_images_eV": 0.11, "near_atoms_angstrom": {"O217": [-0.79, -0.01, 0.67], "Al174": [0.72, 0.39, 1.44], "Al276": [-1.53, 0.2, -0.92], "N286": [2.26, 0.6, 0.34], "O153": [-0.98, -1.1, -1.95], "O157": [1.47, 1.34, -1.88], "Al209": [-1.96, -1.28, 1.44], "O207": [0.16, 1.98, 2.05], "Al214": [2.53, 0.0, -1.35], "O169": [0.87, -0.99, 2.55], "O234": [-2.68, -1.13, -0.32], "O181": [-1.08, -2.9, 0.54], "O154": [-2.23, 1.68, -1.61], "O238": [1.75, -2.74, 0.21], "Al196": [-1.86, -2.57, -1.15], "O156": [2.53, -1.63, -1.95], "O177": [3.49, -0.01, 0.89], "Al200": [2.67, 2.44, -0.73], "O233": [-3.35, -0.21, 1.81], "O278": [1.68, 3.47, 0.3], "Al189": [-4.22, -0.38, 0.07], "O239": [-2.12, -2.53, 2.71], "O161": [4.06, 0.87, -1.83], "O267": [-4.66, 1.33, 0.37], "Al255": [4.36, 1.24, 1.83], "Al252": [-1.74, -4.18, 1.93], "O232": [4.43, 2.42, 0.16], "O164": [-4.8, -0.01, -1.69], "O162": [2.85, 3.88, -1.82], "O261": [-5.23, -1.76, 0.33], "Ga146": [4.13, 0.6, -3.75], "Al192": [-2.11, -2.67, 4.59], "Al211": [5.66, 1.43, -1.07], "O227": [-3.5, -4.65, 2.07], "O268": [-5.26, -2.4, 2.96], "Al182": [-4.35, -3.79, 3.31], "O277": [-3.26, -4.02, 4.69], "O258": [-5.36, -5.07, 4.03]}}, "higher_forms_without_the_electronic_search": {"HSE06": [{"eV_higher": 0.1, "net_spin_moment_mu_B": 0, "new_bonds_angstrom": {"O155–Al228": 2.03, "O161–Al214": 1.93, "Al174–N286": 1.86, "O177–N286": 1.51, "O181–Al209": 2.1, "Al214–N286": 1.86, "O217–Al276": 1.8, "Al283–N286": 2.17}, "broken_bonds_angstrom": {"Al203–O233": 2.53, "O237–Al240": 2.52}}], "r²SCAN": [{"eV_higher": 0.09, "net_spin_moment_mu_B": 0, "new_bonds_angstrom": {"O155–Al228": 2.03, "O161–Al214": 1.94, "Al174–N286": 1.86, "O177–N286": 1.55, "O181–Al209": 2.11, "Al214–N286": 1.85, "O217–Al276": 1.8, "Al283–N286": 2.16}, "broken_bonds_angstrom": {"Al203–O233": 2.44, "O237–Al240": 2.46}}, {"eV_higher": 0.19, "net_spin_moment_mu_B": 0, "new_bonds_angstrom": {"O157–N286": 1.57, "Al174–N286": 1.95, "O181–Al209": 2.18, "Al214–O238": 1.89, "Al214–N286": 1.87, "O217–Al276": 1.92, "Al276–N286": 1.92}, "broken_bonds_angstrom": {"O238–Al279": 2.56}}, {"eV_higher": 0.23, "net_spin_moment_mu_B": 0, "new_bonds_angstrom": {"O155–Al228": 2.04, "O161–Al214": 1.97, "Al174–O177": 1.96, "Al174–N286": 2.27, "O181–Al209": 2.11, "Al214–N286": 1.88, "O217–Al276": 1.79, "O238–N286": 1.52, "Al283–N286": 1.85}, "broken_bonds_angstrom": {"Al203–O233": 2.64, "O237–Al240": 2.57, "O238–Al283": 2.42}}, {"eV_higher": 0.6, "net_spin_moment_mu_B": 0, "new_bonds_angstrom": {"O164–Al276": 1.82, "Al174–N286": 1.91, "O181–Al209": 2.06, "Al214–N286": 1.83, "O238–N286": 1.59, "O267–Al276": 2.12}, "broken_bonds_angstrom": {"O164–Al189": 2.55, "O238–Al279": 2.88, "O267–Al275": 2.69}}, {"eV_higher": 0.66, "net_spin_moment_mu_B": 0, "new_bonds_angstrom": {"Al174–N286": 1.83, "Al214–N286": 1.84, "Al276–N286": 1.84}}]}}, {"charge": "0", "formation_energy_eV": {"HSE06": 4.93, "HISS": 5.01, "r²SCAN": 4.91}, "in_HSE06": {"net_spin_moment_mu_B": 1, "atoms": [{"atom": "N286", "bonds_angstrom": {"Al174": 1.868, "Al214": 1.874, "Al276": 1.882}, "bond_angles_degrees": [114.9, 120.5, 124.3], "iao_charge": -0.74}, {"atom": "O181", "bonds_angstrom": {"Al196": 1.77, "Al252": 1.866, "Al209": 1.938}, "bond_angles_degrees": [99.5, 110.1, 129.1], "iao_charge": -0.89, "iao_charge_in_the_clean_stack": -0.89}, {"atom": "Al213", "bonds_angstrom": {"O152": 1.782, "O212": 1.796, "O238": 1.811, "O155": 1.822}, "bond_angles_degrees": [90.7, 106.2, 109.2, 113.0, 115.4, 121.2], "iao_charge": 1.33, "iao_charge_in_the_clean_stack": 1.32}], "new_bonds_angstrom": {"O155–Al213": 1.82, "Al174–N286": 1.87, "O181–Al209": 1.94, "Al214–N286": 1.87, "Al276–N286": 1.88}, "broken_bonds_angstrom": {"O181–Al213": 3.15}, "largest_move_of_a_host_atom_angstrom": {"within 5 Å": 0.71, "beyond": 0.19}, "hirshfeld_spins": {"N286": 0.76}, "hyperfine_couplings_MHz": [{"atom": "N286", "isotope": "N-14", "isotropic": 23.4, "principal_values": [-16.5, -16.3, 103.1]}, {"atom": "Al214", "isotope": "Al-27", "isotropic": -35.6, "principal_values": [-37.4, -37.1, -32.4]}, {"atom": "Al276", "isotope": "Al-27", "isotropic": -35.0, "principal_values": [-36.6, -36.1, -32.2]}, {"atom": "Al174", "isotope": "Al-27", "isotropic": -30.4, "principal_values": [-31.9, -30.3, -29.1]}], "localised_orbitals": [{"eV": 2.21, "spin": "down", "filling": 0.0, "share_on_the_near_atoms": 0.97, "largest_shares": {"N286": 0.73}}], "included_correction_for_periodic_images_eV": -0.01, "near_atoms_angstrom": {"N286": [0.0, 0.0, 0.0], "Al174": [-0.09, 0.16, 1.86], "Al214": [1.66, -0.15, -0.86], "Al276": [-1.64, 0.21, -0.9], "O153": [-1.35, -1.22, -1.93], "O157": [1.49, 1.29, -1.88], "O177": [2.74, 0.64, 0.25], "O207": [0.08, 1.92, 2.09], "O234": [-2.8, -0.74, 0.01], "O217": [-1.69, -0.08, 2.37], "O169": [0.87, -1.07, 2.69], "O238": [1.76, -2.67, 0.21], "O154": [-2.2, 1.71, -1.65], "O181": [-1.57, -2.79, 0.76], "O156": [2.42, -1.42, -1.86], "Al209": [-2.56, -1.42, 1.7], "Al196": [-1.89, -2.68, -0.98], "O152": [-0.51, -3.76, -1.66], "Al213": [0.94, -4.04, -0.66], "Al252": [-1.87, -4.23, 1.91], "O155": [2.34, -4.16, -1.82], "O212": [0.68, -5.47, 0.38]}}, "change of HSE06's formation energy in a cell of twice the area, eV": 0.03, "higher_forms_without_the_electronic_search": {"r²SCAN": [{"eV_higher": 0.22, "net_spin_moment_mu_B": 1, "new_bonds_angstrom": {"Al174–N286": 1.86, "Al214–N286": 1.88, "Al276–N286": 1.87}}, {"eV_higher": 0.84, "net_spin_moment_mu_B": 1, "new_bonds_angstrom": {"O157–Al276": 1.87, "Al174–N286": 1.81, "Al214–O238": 2.19, "Al214–N286": 1.9, "Al276–N286": 1.84}, "broken_bonds_angstrom": {"O157–Al200": 2.66, "O234–Al276": 2.94}}, {"eV_higher": 1.57, "net_spin_moment_mu_B": 1, "new_bonds_angstrom": {"O155–Al228": 2.09, "Al174–N286": 1.81, "Al214–N286": 1.79, "O217–Al276": 1.85, "Al283–N286": 1.95}}]}}, {"charge": "−1", "formation_energy_eV": {"HSE06": 6.45, "HISS": 7.04, "r²SCAN": 5.92}, "in_HSE06": {"net_spin_moment_mu_B": 0, "atoms": [{"atom": "N286", "bonds_angstrom": {"Al174": 1.771, "Al214": 1.776, "Al276": 1.782}, "bond_angles_degrees": [114.8, 120.2, 122.5], "iao_charge": -1.17}, {"atom": "O181", "bonds_angstrom": {"Al196": 1.776, "Al252": 1.833, "Al209": 1.926}, "bond_angles_degrees": [101.1, 106.2, 133.4], "iao_charge": -0.89, "iao_charge_in_the_clean_stack": -0.89}, {"atom": "Al213", "bonds_angstrom": {"O152": 1.779, "O238": 1.793, "O212": 1.801, "O155": 1.831}, "bond_angles_degrees": [89.6, 106.5, 110.3, 110.6, 115.1, 123.4], "iao_charge": 1.33, "iao_charge_in_the_clean_stack": 1.32}], "new_bonds_angstrom": {"O155–Al213": 1.83, "Al174–N286": 1.77, "O181–Al209": 1.93, "Al214–N286": 1.78, "Al276–N286": 1.78}, "broken_bonds_angstrom": {"O181–Al213": 3.14}, "largest_move_of_a_host_atom_angstrom": {"within 5 Å": 0.7, "beyond": 0.22}, "localised_orbitals": [{"eV": 0.97, "spin": "both", "filling": 1.0, "share_on_the_near_atoms": 0.96, "largest_shares": {"N286": 0.71}}], "included_correction_for_periodic_images_eV": 0.15, "near_atoms_angstrom": {"N286": [-0.01, -0.09, 0.01], "Al214": [1.57, -0.09, -0.81], "Al276": [-1.54, 0.19, -0.85], "Al174": [-0.1, 0.14, 1.77], "O153": [-1.44, -1.19, -1.99], "O157": [1.54, 1.32, -1.92], "O177": [2.77, 0.65, 0.22], "O207": [0.09, 1.92, 2.16], "O234": [-2.78, -0.8, 0.0], "O217": [-1.67, -0.08, 2.41], "O169": [0.86, -1.07, 2.71], "O154": [-2.19, 1.7, -1.63], "O238": [1.8, -2.75, 0.23], "O156": [2.39, -1.4, -1.83], "O181": [-1.6, -2.84, 0.78], "Al196": [-1.92, -2.58, -0.95], "Al209": [-2.51, -1.42, 1.71], "O152": [-0.53, -3.73, -1.64], "Al213": [0.93, -4.03, -0.66], "Al252": [-1.88, -4.25, 1.92], "O155": [2.33, -4.15, -1.83], "O212": [0.68, -5.48, 0.39]}}, "change of HSE06's formation energy in a cell of twice the area, eV": 0.03, "higher_forms_without_the_electronic_search": {"HSE06": [{"eV_higher": 0.14, "net_spin_moment_mu_B": 0, "new_bonds_angstrom": {"Al174–N286": 1.77, "Al214–N286": 1.78, "Al276–N286": 1.78}}], "r²SCAN": [{"eV_higher": 0.11, "net_spin_moment_mu_B": 0, "new_bonds_angstrom": {"Al174–N286": 1.76, "Al178–O217": 2.15, "Al214–N286": 1.78, "Al276–N286": 1.78}}, {"eV_higher": 0.87, "net_spin_moment_mu_B": 0, "new_bonds_angstrom": {"O157–Al276": 1.91, "Al174–N286": 1.75, "Al214–N286": 1.81, "Al276–N286": 1.8}, "broken_bonds_angstrom": {"O157–Al200": 2.79, "O234–Al276": 2.86}}, {"eV_higher": 0.91, "net_spin_moment_mu_B": 0, "new_bonds_angstrom": {"O155–Al213": 2.14, "Al174–N286": 1.84, "Al178–O217": 2.11, "Al196–N286": 2.1, "O212–Al228": 2.11, "Al214–N286": 1.85, "Al276–N286": 1.87}, "broken_bonds_angstrom": {"O163–Al196": 3.03}}]}}], "to_add_to_HSE06's_formation_energies_eV": {"with N from GaN that is in equilibrium with the element Ga": 1.12, "with O from amorphous Al₂O₃ that is in equilibrium with the element Al": -5.0}, "charges_tried_and_not_held": {"r²SCAN": {"+5": "a hole lay in the stack's own filled states, wholly or in part"}}, "agreement_of_the_functionals": {"formation_energies_of_one_sign": "7 of 7"}, "run_times": ["r²SCAN relaxation in our DFT code, 28 runs (285 atoms): 92 to 1,309 s each on 16 vCPUs (AMD EPYC, Intel Xeon).", "search of the defect's forms with the learned potential PET-MAD, 2 runs (285 atoms): 351 to 416 s each on 16 vCPUs (AMD EPYC).", "r²SCAN single point with a search for lower states in our DFT code, 7 runs (285 atoms): 141 to 448 s each on 16 vCPUs (AMD EPYC, Intel Xeon).", "r²SCAN rough single points on the proposed forms in our DFT code, 4 runs (285 atoms): 136 to 300 s each on 16 vCPUs (AMD EPYC, Intel Xeon).", "relaxations with a learned potential, and not DFT, 6 runs (285 atoms): 9 to 18 s each on one shared H100.", "HSE06 relaxation in our DFT code, 5 runs (285 atoms): 288 to 655 s each on 16 vCPUs (AMD EPYC, AMD EPYC 9755, Intel Xeon).", "HSE06 single point with a search for lower states in our DFT code (285 atoms): 611 s on 32 vCPUs (AMD EPYC).", "HSE06 relaxation in our DFT code (285 atoms): 503 s on 32 vCPUs (AMD EPYC).", "HSE06 relaxation in our DFT code, 16 runs (285 to 570 atoms): 19 to 125 s each on one H100.", "HSE06 single point with a search for lower states in our DFT code, 14 runs (285 atoms): 39 to 156 s each on one H100.", "r²SCAN relaxation in our DFT code, 9 runs (285 atoms): 13 to 25 s each on one H100.", "r²SCAN single point with a search for lower states in our DFT code (285 atoms): 15 s on one H100.", "HISS single point with a search for lower states in our DFT code, 7 runs (285 atoms): 54 to 138 s each on one H100.", "HISS single point with a search for lower states in our DFT code (285 atoms): 607 s on 32 vCPUs (AMD EPYC).", "TASK single point with a search for lower states in our DFT code, 7 runs (285 atoms): 13 to 34 s each on one H100.", "TASK single point with a search for lower states in our DFT code (285 atoms): 132 s on 16 vCPUs (AMD EPYC).", "HSE06 relaxation in our DFT code (570 atoms): 684 s on 60 vCPUs (Intel Xeon)."]}